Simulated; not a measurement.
{"formula": "Ca10(PO4)6S", "space_group": "P-3", "property": "lattice thermal conductivity", "of": {"temperature_K": 600}, "method": {"name": "the phonons' Boltzmann equation with three-phonon, four-phonon and isotope scattering, and wave-like tunnelling between branches, on forces from r²SCAN", "program": "The DFT code, phono3py 4.13 and FourPhonon 1.3, with our own scripts for the force constants", "known_error": "In our tests near 300 K, some in PBEsol, crystals that were too anharmonic for this method or had imaginary modes came out at 0.3 to 4 times the measured value."}, "notes": ["The crystal is taken as perfectly ordered, and any mixing of its elements on one kind of site, as in a solid solution, would usually lower the conductivity, and greatly if their masses differ widely.", "An element's sites are numbered in the order in which the structure lists them.", "Wavevectors q are in the reciprocal axes of the conventional cell.", "The remaining notes are on the crystal's structure and ground state.", "The gap in r²SCAN is typically 20 to 30% too narrow, by our tests."], "caution": "Some of these results are doubtful; see the notes after them.", "values": {"conductivity_W_per_m_K": null}, "structure": {"cell": {"a": 9.455, "c": 6.817}, "sites": [["Ca", "2d", "1/3", "2/3", 0.0137], ["Ca", "2d", "1/3", "2/3", 0.521], ["Ca", "6g", -0.0105, 0.2467, 0.2453], ["P", "6g", 0.0285, 0.6294, 0.2528], ["O", "6g", 0.069, 0.7632, 0.4076], ["O", "6g", 0.1006, 0.7138, 0.0557], ["O", "6g", 0.1153, 0.5314, 0.301], ["O", "6g", 0.1579, 0.4832, 0.7564], ["S", "1a", 0, 0, 0]], "relaxed_in": "r²SCAN", "starting_structure": "a calculated one from the Materials Project"}, "ground_state": {"method": "r²SCAN", "program": "dft", "energy_above_hull_meV_per_atom": 0, "magnetic_order": "none"}, "notes_on_the_results": {"notes": ["The conductivity isn't settled, since at 600 K the calculated widths of its phonons are on average 9.8% of their frequencies, and we trust this perturbation theory only up to 8%. Without four-phonon scattering, whose calculated rates are unsure once they are so high, the mean width would be 5.4%. The fitted force constants give no imaginary phonon.", "The solution itself came to 1.09 W/(m K), as a mean over directions. That and the figures below may be far off, and count as no values. In our tests, crystals that were too anharmonic mostly came out at 0.4 to 0.9 times their measured conductivities, but CuI at 4 times. The force constants were fitted to the forces in 48 randomly displaced supercells, with Born charges found by perturbation theory with r²SCAN.", "By direction, the solution came to 1.04 W/(m K) in the plane of a and b, and 1.18 along c.", "The heat capacity is 2.84 MJ/(m³ K). In displacements as large as classical thermal motion's, the cubic forces are 18% of the harmonic ones. The strongest bonds set that figure, which says little of a loosely held atom. Over all the modes, most of which carry little heat, the phonons' widths are on average 9.8% of their frequencies, and would be 5.4% without four-phonon scattering. Four-phonon collisions make 34% of the scattering of those that carry the heat.", "Half of the heat is carried by phonons below 76 cm⁻¹, and nine tenths below 301, in a spectrum that reaches 1134 and whose widest gap runs from 612 to 948. Half is carried by free paths of over 1.1 nm, in modes that hold 0.87% of the heat capacity. Half is carried by phonons that are faster than 2.3 km/s, and half by those that live longer than 0.46 ps. These medians follow whichever modes still carry the heat, so more scattering can raise them.", "By frequency, in steps of 50 cm⁻¹ from zero, the shares of the heat are 39, 20, 13, 7, 7, 4, 4, 0, 1 and 0%, with 5% above 500. By branch, counted from the lowest at each wavevector, the first 6 carry 15, 31, 3, 2, 2 and 2%, and the other 117 together 44%.", "These are the 8 modes with the largest shares of the heat on this mesh of 125 wavevectors, each with its number of equivalent wavevectors, its frequency, speed and lifetime, and their joint share: branch 2 at q = (1/5, 0, 0), ×6, 32 cm⁻¹, 3.6 km/s, 4.2 ps, 11.6%; branch 1 at q = (1/5, 0, 0), ×6, 30 cm⁻¹, 3.4 km/s, 3.0 ps, 7.6%; branch 2 at q = (0, 1/5, 1/5), ×6, 47 cm⁻¹, 3.5 km/s, 2.2 ps, 5.7%; branch 1 at q = (0, 0, 1/5), ×2, 38 cm⁻¹, 3.8 km/s, 2.9 ps, 4.2%; branch 2 at q = (0, 0, 1/5), ×2, 38 cm⁻¹, 3.8 km/s, 2.9 ps, 4.2%; branch 2 at q = (1/5, 0, 1/5), ×6, 49 cm⁻¹, 3.5 km/s, 1.2 ps, 3.2%; branch 7 at q = (0, 1/5, 1/5), ×6, 90 cm⁻¹, 5.5 km/s, 0.24 ps, 1.6%; branch 2 at q = (2/5, −1/5, 1/5), ×6, 64 cm⁻¹, 3.2 km/s, 0.89 ps, 1.6%. The modes nearest Γ also stand for the longer waves that the mesh misses, so their shares, and those of the lowest frequencies, depend on the mesh. The four-phonon rates are sampled at random, so the lifetime and share of a mode that is scattered mostly that way can be far off.", "It would be 22% higher without four-phonon scattering, the same with one isotope of each element, and the same by relaxation times. Tunnelling between modes gives 74% of it, or 0.80 W/(m K), which is left out of the shares of the heat above. Our own correction for the longest sound waves, which phono3py's mesh samples poorly, gives 4% of the conductivity. In grains of 100 nm, whose walls scatter every phonon, it is 1.07 W/(m K), or 98% as much. That includes 0.80 W/(m K) of tunnelling, which was calculated again with the walls' scattering added to the modes' widths. Of the heat in those grains, tunnelling aside, half is carried below 82 cm⁻¹ and nine tenths below 304, and the lowest three branches carry 47%. With tunnelling, the conductivity within such a grain is 1.03 W/(m K) along a, 1.03 along b and 1.16 along c. Tunnelling isn't calculated again for the mean values without four-phonon scattering and with one isotope of each element, but is held at 0.80 W/(m K).", "By the fitted force constants, the lowest optical mode at Γ is 64 cm⁻¹, with 58% of its kinetic energy on O (31% on O1 and 11% on O3) and 31% on Ca (21% on Ca3); and the lowest mode of the waves that double the cell, at M, is 46 cm⁻¹, with 47% of its kinetic energy on O (23% on O1) and 45% on Ca (31% on Ca3 and 12% on Ca2). A mode can be low because its atoms are heavy, so these shares needn't show which atom is held most loosely.", "At 600 K its phonons are strongly damped. Heat then also shifts their frequencies, which is left out, and can change the value by a third or more.", "A separate calculation of its harmonic spectrum, by frozen waves, found no imaginary mode at its own wavevectors."]}, "run_times": {"this_property": ["Drawing of randomly displaced supercells: 5 s on 4 vCPUs (AMD EPYC).", "r²SCAN single point, 52 runs: from 9 s (123 atoms, 2 k-points) to 61 s (205 atoms, 2 k-points) on 16 vCPUs, summing to 19 min.", "r²SCAN DFPT permittivity and Born charges with their ground state (41 atoms, 24 k-points, further k-points of its own for the field's response): 37 s on 16 vCPUs (Intel Xeon).", "phono3py and FourPhonon, phonon Boltzmann transport with three-phonon scattering and randomly sampled four-phonon processes, after a fit of force constants to given forces (41 atoms, 125 three-phonon q-points): 8.8 min on 16 vCPUs (AMD EPYC).", "Together these used 7.5 vCPU-hours."]}}